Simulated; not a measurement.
{"formula": "Ca2LaZn", "space_group": "I4/mmm", "property": "electric field gradients and quadrupole couplings", "method": {"name": "r²SCAN", "program": "dft", "known_error": "In our tests on 74 crystals, 83 quadrupole couplings of various elements lay typically 10% from the measured ones, and within 25% four times in five, though small ones can be far off."}, "notes": ["The gradients are for atoms at rest. Vzz is the tensor's principal value of largest size. A coupling is the size of eQVzz/h, for the isotope's tabulated quadrupole moment Q (Stone, IAEA, INDC(NDS)-0833, 2021). A site's number counts its element's sites in the structure's order."], "caution": "Some of these results are doubtful; see the notes after them.", "values": {"sites": {"Ca1": {"Vzz_1e21_V_per_m2": 0.95, "asymmetry": 0.29, "isotope": "43Ca", "quadrupole_coupling_size_MHz": 0.936, "highest_NQR_line_MHz": 0.199}, "Ca2": {"Vzz_1e21_V_per_m2": 0.01}, "La": {"Vzz_1e21_V_per_m2": 2.19, "asymmetry": 0.0, "Vzz_axis": "along c (towards a neighbouring Ca)", "isotope": "139La", "quadrupole_coupling_size_MHz": 10.9, "highest_NQR_line_MHz": 2.34}, "Zn": {"Vzz_1e21_V_per_m2": 0.7, "asymmetry": 0.0, "isotope": "67Zn", "quadrupole_coupling_size_MHz": 2.05, "highest_NQR_line_MHz": 0.616}}}, "structure": {"cell": {"a": 5.327, "c": 19.11}, "sites": [["Ca", "4c", 0, 0.5, 0], ["Ca", "4e", 0, 0, 0.1543], ["La", "4e", 0, 0, 0.3372], ["Zn", "4d", 0, 0.5, 0.25]], "relaxed_in": "r²SCAN", "starting_structure": "a calculated one from the Alexandria database"}, "ground_state": {"method": "r²SCAN", "program": "dft", "energy_above_hull_meV_per_atom": 5, "magnetic_order": "none"}, "notes_on_the_results": {"notes": ["At Ca1, Ca2 and Zn, a coarser mesh of k-points may change the gradient by up to a quarter, or by 0.04 × 10²¹ V/m² where it is small.", "At Ca2 the asymmetry comes out as 0.00, and 43Ca's coupling and highest NQR line as 0.0072 and 0.0015 MHz. Only Vzz is given as a value, and it shows only that the gradient is near zero, since in a metal so small a one may be mostly the k-mesh's noise."]}, "run_times": {"this_property": ["r²SCAN single point with electric field gradients (8 atoms, 1,728 k-points): 18 s on 16 vCPUs (AMD EPYC).", "r²SCAN single point with electric field gradients (8 atoms, 800 k-points): 27 s on 4 vCPUs (AMD EPYC).", "Together these used 6.6 vCPU-minutes."]}}